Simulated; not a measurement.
{"formula": "AgCd2AlS4", "space_group": "I-42m", "property": "point defect", "of": {"defect": "Cd on Al's site"}, "method": {"name": "r²SCAN supercell at one k-point, searched from several starting structures in PBEsol, corrected for its size, and set against HSE06's band edges", "program": "VASP 6.6.1, with our DFT code for the band edges and the permittivity, and pydefect 0.10.1 for the correction", "known_error": "This sort of defect wasn't checked systematically, but donors' levels deeper than 0.1 eV were 0.4 eV from measured ones on average, and anion vacancies' 0.6 eV, and localised holes were up to 0.8 eV too deep; formation energies were 0.5 eV off for Schottky and Frenkel pairs, nearly all in halides, and a like calculation of neutral oxygen vacancies was 0.8 eV off."}, "notes": ["Charges from +3 to −1 were calculated, in a supercell of 48 atoms whose images lie 10.7 Å apart. There, at one mean-value k-point, away from Γ, VASP relaxed 15 defect structures with PBEsol, and then, with r²SCAN, the best at each charge that the defect held. A relaxation stops, often at its first step in the second functional, once it is predicted to gain under 4 meV more in the first or 8 meV in the second, and that gain is counted. One that runs out of steps may have up to 50 meV left. The size correction (after Kumagai and Oba) uses a static permittivity of 8.3 to 8.6 by axis.", "The remaining notes are on the crystal's structure and ground state.", "r²SCAN puts Cu's and Ag's filled d levels too high, so such a compound's gap is typically 0.6 to 1.1 eV too narrow, and can close."], "caution": "Some of these results are doubtful; see the notes after them.", "structure": {"cell": {"a": 5.818, "c": 10.997}, "sites": [["Ag", "2a", 0, 0, 0], ["Cd", "4d", 0, 0.5, 0.25], ["Al", "2b", 0, 0, 0.5], ["S", "8i", 0.2271, 0.2271, 0.3843]], "relaxed_in": "r²SCAN", "starting_structure": "a calculated one, made by putting other elements into a structure from the Materials Project or the Crystallography Open Database and relaxing it with the learned potential PET-OMat"}, "values": {"host_band_gap_eV": 2.47, "stable_charges": [0, -1], "further_charges_may_be_stable": true, "transition_levels": [{"charges": "0/-1", "above_valence_band_eV": 0.64, "below_conduction_band_eV": 1.83}], "formation_energy_with_fermi_level_at_valence_band_top_eV": {"+1": 1.66, "0": 1.32, "-1": 1.96}, "formation_energy_with_fermi_level_in_mid_gap_eV": 0.72, "growth_for_these_energies": {"favours_the_defect": "most", "chemical_potentials_from_elements_at_0_K_eV": {"Cd": -1.58, "Al": -3.41}, "in_equilibrium_with": ["solid CdS from the Materials Project", "solid AgAlS₂ from the Materials Project", "solid AgS₂ (structure by analogy)", "solid Ag₂S from the Materials Project"]}, "opposite_growth": {"chemical_potentials_from_elements_at_0_K_eV": {"Cd": -0.83, "Al": -2.07}, "in_equilibrium_with": ["elemental Ag", "solid CdS from the Materials Project", "solid AgAlS₂ from the Materials Project", "solid CdAl₂S₄ from the Materials Project"], "adds_to_formation_energy_eV": 0.59}, "unpaired_electrons": {"0": 1, "-1": 0}}, "ground_state": {"method": "r²SCAN", "program": "our DFT code", "energy_above_hull_meV_per_atom": 0, "magnetic_order": "none"}, "notes_on_the_results": {"notes": ["Aligned by the mean electrostatic potential, HSE06's valence-band top lies 0.52 eV below r²SCAN's, and its conduction-band bottom 0.17 eV above r²SCAN's, whose gap is 1.79 eV with the supercell's settings. Unless it is said below, a deep level stays put while those edges move, so its depth changes by that edge's shift.", "At the level (0/−1) the hole is localised on and around one Ag (one with 4 S neighbours), though it is at the point of spreading. Its energy is taken from the orbital that it empties, in the distorted cell with that orbital filled, since r²SCAN would spread it out, and moves with the valence-band top from r²SCAN to HSE06. In our tests holes that spread this far over their neighbours came out 0.2 to 0.3 eV too deep in a cell of the usual size. It isn't known whether the defect can turn positive, since no starting structure put a second hole into the first one's distortion.", "At a charge of −1, it has 4 S at 2.52 Å, where Al had 4 S at 2.26 Å. At a charge of 0 the defect has the localised hole. 34% of its orbital is on one Ag, with 28% in all on two S nearby. The Ag's 4 bonds to S, of 2.51 to 2.59 Å, change by between −0.09 and +0.03 Å.", "At a charge of +1 it or the atoms near it can rearrange, but the best such structure that was found misses being stable by 0.33 eV where it comes nearest: it has 4 S at 2.41 to 2.69 Å, where Al had 4 S at 2.26 Å, and lies 0.8 Å off the site, and 2 S atoms have moved 0.7 to 0.9 Å off their sites, and two S have formed a bond of 2.14 Å.", "The following capture's numbers are only for information, and aren't settled, since the carrier is loosely trapped, and in GaN such a one's emission came out 0.8 eV too low. At a charge of 0 the defect can capture an electron from the conduction-band bottom, which frees 1.83 eV. The atoms then move, by 2.4 amu^½ Å in mass-weighted distance, and give 0.29 eV to phonons, so the emission peaks at 1.55 eV. Of that relaxation, 0.12 eV is the correction for the cell's size, mostly for the ions' polarisation beyond it. The motion and its forces are only those within the cell. By the forces that set off that motion, the phonons' mean energy is 32 meV, and so the Huang–Rhys factor is 9.0. That makes the band 0.23 eV wide at half its height in the cold, and 0.31 eV at 300 K. The two states' parabolas cross 2.1 eV up, which is the classical barrier to capture without light. Any error in HSE06's gap passes into these energies.", "With the Fermi level less than 0.51 eV below the conduction-band bottom its energy is below zero, so it would form until it had pushed the Fermi level back.", "Only the nearest neighbours are listed, so longer bonds may be left out. HSE06 often makes so wide a gap too narrow, by a few tenths of an eV or, in the widest, by over 2 eV, so levels may lie further from one edge or both than is given, and one just inside the true gap may be missed. The edges' error also passes into the formation energies of charged states, and of those with a shallow or localised carrier."]}, "run_times": {"this_property": ["Our DFT code, r²SCAN single point (8 atoms, 75 k-points): 7 s on 4 vCPUs (AMD EPYC).", "Our DFT code, HSE06 single point with band energies (8 atoms, 75 k-points, bands at 2 k-points): 58 s on 16 vCPUs (AMD EPYC).", "Our DFT code, r²SCAN single point with band energies (8 atoms, 5×5×5 k-mesh, bands at 4 k-points): 8 s on 4 vCPUs (AMD EPYC).", "Our DFT code, r²SCAN DFPT Γ-point phonons, permittivity and Born charges with their ground state (8 atoms, 75 k-points, further k-points of its own for the field's response): 75 s on 4 vCPUs (Intel Xeon 6975P-C).", "pydefect, finite-size charge corrections, 18 runs: 2 to 3 s each on 4 vCPUs (AMD EPYC), summing to 37 s.", "Its runs, timed or not, include those on the perfect crystal, and any on an element, but not those behind its hull of competing phases."]}}